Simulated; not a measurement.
{"defect": "a dangling bond on Ga, backed by three N", "passivant": "O", "place": "0.8 Å into the Al₀.₂₅Ga₀.₇₅N from interface 1, the Ga face, (0001), of Al₀.₂₅Ga₀.₇₅N under Al₂O₃", "stack": "Al₂O₃ on Al₀.₂₅Ga₀.₇₅N(0001)", "series": ["one dangling bond's passivants (at H159, a dangling bond on Ga, backed by three N) in a stack of Al₂O₃ on Al₀.₂₅Ga₀.₇₅N(0001), by the passivant", "O, at the dangling bond that H159 leaves in a stack of Al₂O₃ on Al₀.₂₅Ga₀.₇₅N(0001), and in stacks of the same bonding, by the channel's share of Al"], "model": "The clean cell has 285 atoms and is 11.5 × 11.5 Å in the plane. It repeats 13 Å of Al₀.₂₅Ga₀.₇₅N and 11 Å of amorphous Al₂O₃, with no vacuum. The cell is a periodic stack of 13 Å of Al₀.₂₅Ga₀.₇₅N(0001), at GaN's r²SCAN lattice in the plane, and 11 Å of amorphous Al₂O₃, of about 3.2 g/cm³. The alloy's Al atoms lie at random, while its band edges are those of an ordered crystal. The channel's two faces have 12 N–Al, 10 Ga–O, 4 Al–O, 3 N–H and 1 Ga–H bonds. The film has just enough oxygen to close every shell. The learned potentials NEP89 and PET-MAD melted the film and cooled it over about 110 ps, with restraints that kept the faces' chosen bonds, the layers and a small dipole, and hindered its crystallising. It was chosen from several such quenches for a clean gap and a weak field in the channel, in r²SCAN, as Al₂O₃ on GaN(0001), whose elements were then changed. r²SCAN made and undid 24 defects in it, to let it settle, and relaxed its atoms and its period. A real interface has many local structures, and this is only one model. The disorder of so small a cell leaves a built-in field of about 0.6 V/nm in the film, in HSE06, which shifts its levels with depth. The Al₂O₃ has partly ordered, following the crystal, with its O in five planes, so it is no true glass, though its band edges are taken as the glass's.", "method": "Plane-wave PAW DFT in our DFT code, with waves that fade out about a cutoff of 510 eV and end at 561, the one k-point (¼, ¼, ¼) and 0.01 eV of Gaussian smearing. The meta-GGA r²SCAN and the screened hybrid HSE06 each relaxed all the atoms, at a fixed lattice. The learned potential PET-MAD, which knows no charge, relaxed 12 starts of the bare defect and 84 with the passivant, and proposed their forms. Rough neutral single points, and then the relaxed states' orbitals, suggested which charges could be stable with the Fermi level between about -0.2 and 5.2 eV on HSE06's scale below. No charge past ±4 was tried, nor past ±2 in a cell that differs from the clean one only by an O atom or an added H. r²SCAN relaxed the likeliest forms, and any that were built by rule, with the charge +1, 0 or −1 when bare and +2, +1, 0 or −1 with the passivant. In each charge that the passivated one held, it also relaxed any new form among the lowest two that another learned potential found from those forms and 32 or more distortions. For the passivated defect that search had two rounds, whose starts and forms are counted together, repeats included. The second had more and other distortions, and handed up to twice as many forms to r²SCAN. HSE06 relaxed the lowest of them, and further starts. Each charge's lowest state was then solved again with a free spin and a search for lower electronic states. A charge counts only if it stays at the defect, and its periodic images are removed by this study's own solution of Komsa and Pasquarello's model for layered dielectrics. The single points are only of the charges that HSE06 holds. So small a cell can't show a shallow level. A layer's band edges are calculated apart, in the same functional on a k-mesh, and lined up by the potential at its inner atoms. They are the bulk material's, and lack a thin layer's confinement, though a monolayer's are those of the lone sheet. A crystal's have r²SCAN's shift from spin–orbit coupling, which nothing else has, and a glass's lie in the tails of its bands. No energy has vibrations or temperature.", "known_errors": "Against 10 measured activation energies of H₂'s reaction with dangling bonds and of the H's loss, with zero-point terms, HSE06 was 0.35 eV off on average (16% of their size). That missed our marks, but beat predicting no change between like cases. The others' mean misses were: HISS 0.36 eV (17%), r²SCAN 0.39 eV (18%). At the Si and Ge of a channel, its barriers counted from H₂ in the gas were on average 0.33 eV too low (21%), and its energies to free an H atom 0.48 eV too high (18%). Some of the measured barriers count from H₂ dissolved in the oxide, which could move that first error by 0.1 eV (6%) either way. Those are all in Si, SiGe, SiC or SiO₂, and no other material's, passivant's or step's energy was checked. r²SCAN's anharmonic X–H stretches were on average 2.6% from 12 measured ones, some of them on free surfaces. That failed our check, as it did no better between like cases than predicting no change. Against 10 measured levels of dangling bonds at Si and SiC under SiO₂, HSE06 was 0.58 eV off on average (28% of the gap). That failed our check, as it did no better between like cases than predicting no change. On Si its +1/0 levels were on average 0.31 eV too low (28%), and its 0/−1 levels 0.13 eV too high (12%). On SiC those of a C adatom over a second-layer C, which may not be the measured centre, were 2.01 eV too high (62%). On the hollow site, which was tried afterwards, its +1/0 level was 0.43 eV too low (13%), and its 0/−1 level 0.92 eV too high (28%). Against 46 measured levels of main-group defects in bulk crystals, placed in the middle of such stacks' channels, HSE06 gave a value for 43, and was 0.13 eV off on average (7% of the gap). That missed our marks, but beat predicting no change between like cases. Against 24 measured levels of transition metals placed likewise, HSE06 was 0.18 eV off on average (13% of the gap). That passed our check. Against 9 measured levels in insulators, which are less surely assigned, HSE06 gave a value for 7, and was 0.54 eV off on average (8% of the insulator's calculated gap), mostly too low. That missed our marks, but beat predicting no change between like cases. Against 36 measured valence offsets at insulators, HSE06 was 0.73 eV off on average (36% of their size), mostly too low. That missed our marks, but beat predicting no change between like cases. HSE06's isotropic hyperfine couplings were a median of 22% from 9 measured ones. That missed our marks, but beat predicting no change between like cases. This stack's HSE06 barrier for holes from Al₀.₂₅Ga₀.₇₅N into amorphous Al₂O₃, at its (0001) face, is 0.77 eV (77%) under the median of 2 laboratories' measurements. This stack's HSE06 barrier for electrons from Al₀.₂₅Ga₀.₇₅N into amorphous Al₂O₃, at its (0001) face, is 0.64 eV (30%) under one laboratory's measurement. A 4×4 k-mesh moved r²SCAN's formation energies of seven defects by up to 0.03 eV (about 1%) in a stack on Si that is 12 Å wide, and a Si vacancy's by 0.18 eV (about 5%) in one of 11 Å. The search for forms had one round unless the method says two, and it can miss a lower one, above all in a glass. After one round, a harder search put some charge over 0.1 eV lower in r²SCAN in 18 of 70 random defects, by 0.55 eV on average (19% of those formation energies) and up to 1.3. After two, a third round did so in 8 of 50 others, by 0.47 eV on average (23% of those formation energies) and up to 1.0. A state with fewer than two unpaired electrons had our DFT code's light search for lower electronic states, and its standard one lowered none of 180 such states. In 139 defects, VASP's r²SCAN levels on the same structures differed by 0.02 eV on average (0.8% of the first layer's HSE06 gap). In 73 cases drawn at random, a wider search from another seed found a passivated form over 0.1 eV lower in r²SCAN for 21, by up to 3.44 eV (74% of its binding energy). In 69 cases, VASP's r²SCAN binding energy on the same structures differed by 0.03 eV on average (0.5%).", "notes": ["The stack was built round an H atom at this site, so a larger passivant may have less room than one that was there as the insulator grew.", "In each charge the search preferred forms in which the passivant stays as a cap on that atom. One with other bonds can be lower.", "In HSE06 the passivant isn't only a cap, as it also bonds to other atoms: in charge +1, N135; in charge 0, Al199; in charge −1, Al148 and Al199. Such a charge's energies aren't those of one bond."], "conventions": "Edges, levels and orbitals count from each functional's own valence edge of Al₀.₂₅Ga₀.₇₅N, where that layer comes nearest to the bare defect. A built-in field makes that edge vary with depth, which moves any energy that changes the charge. A binding energy is what it takes to remove the passivant, and a reaction energy is negative where passivation gives energy off. An energy at an edge or at mid-gap has the Fermi level there in Al₀.₂₅Ga₀.₇₅N, and each defect in its lowest held charge. Atoms keep their numbers in the clean stack, added ones follow those, and z runs across the layers. Each near atom is at its periodic image nearest the defect, so a bond may cross the cell's edge. An IAO charge is an atom's charge in our DFT code's intrinsic atomic orbitals.", "band_edges_eV": {"HSE06": {"Al₀.₂₅Ga₀.₇₅N": {"valence": 0.0, "conduction": 3.71}, "amorphous Al₂O₃": {"valence": -0.22, "conduction": 5.21}}, "HISS": {"Al₀.₂₅Ga₀.₇₅N": {"valence": 0.0, "conduction": 4.6}, "amorphous Al₂O₃": {"valence": -0.44, "conduction": 6.06}}, "TASK": {"Al₀.₂₅Ga₀.₇₅N": {"valence": 0.0, "conduction": 3.67}, "amorphous Al₂O₃": {"valence": -0.07, "conduction": 6.04}}, "r²SCAN": {"Al₀.₂₅Ga₀.₇₅N": {"valence": 0.0, "conduction": 2.89}, "amorphous Al₂O₃": {"valence": 0.03, "conduction": 4.41}}, "G₀W₀ from HSE06, in the bulk crystal, on HSE06's scale, with no like correction to the defect's levels": {"known_error": "G₀W₀'s edges aren't shown to be better than the hybrids'. It has no vertex terms or vibrations, its gap of Si is 1.41 eV, or 26% over the 1.12 measured at room temperature, and a start from r²SCAN made seven crystals' gaps 6 to 15% narrower.", "Al₀.₂₅Ga₀.₇₅N": {"valence": -0.83, "conduction": 3.65}}}, "binding_energy_eV": {"against a free O atom": {"with both in charge +1": {"HSE06": 1.94, "HISS": 1.89, "r²SCAN": 2.22}, "with both in charge 0": {"HSE06": 4.06, "HISS": 4.05, "r²SCAN": 4.44}, "with both in charge −1": {"HSE06": 6.45, "HISS": 6.6, "r²SCAN": 6.73}, "at the valence edge": {"HSE06": 1.94, "HISS": 1.89, "r²SCAN": 2.22}, "at mid-gap": {"HSE06": 3.75, "HISS": 3.73, "r²SCAN": 4.5}, "at the conduction edge": {"HSE06": 6.45, "HISS": 6.6, "r²SCAN": 6.73}}}, "reaction_energy_at_mid-gap_eV": {"exchanging atoms with O₂ molecules": {"HSE06": -1.04, "HISS": -1.2, "r²SCAN": -1.68}, "from H₂O, giving off H₂": {"HSE06": 1.58, "HISS": 1.56, "r²SCAN": 0.81}}, "effect on the gap of Al₀.₂₅Ga₀.₇₅N": {"bare, it has a deep level in the gap; with the passivant, it has a deep level in the gap": ["HSE06", "HISS", "TASK", "r²SCAN"]}, "lowest_held_charges_as_the_Fermi_level_rises_through_that_gap": {"bare": {"HSE06": ["+1", "0", "−1"], "HISS": ["+1", "0", "−1"], "TASK": ["+1", "0", "−1"], "r²SCAN": ["+1", "0", "−1"]}, "passivated": {"HSE06": ["+1", "0", "−1"], "HISS": ["+1", "0", "−1"], "TASK": ["+1", "0", "−1"], "r²SCAN": ["+1", "0", "−1"]}}, "charge_transition_levels_eV": {"bare": {"+1/0": {"HSE06": 3.0, "HISS": 3.48, "TASK": 2.52, "r²SCAN": 2.31}, "0/−1": {"HSE06": 3.42, "HISS": 3.99, "TASK": 3.13, "r²SCAN": 2.82}}, "passivated": {"+1/0": {"HSE06": 0.88, "HISS": 1.33, "TASK": 0.09, "r²SCAN": 0.08}, "0/−1": {"HSE06": 1.02, "HISS": 1.43, "TASK": 0.49, "r²SCAN": 0.53}}}, "agreement_of_the_functionals": {"spread_of_the_binding_energy_at_mid-gap": "0.77 eV, or 21% of HSE06's binding energy", "all_give_the_reaction_with_the_elements_one_sign": true}, "bare_at_mid-gap_in_HSE06": [{"charge": "+1", "net_spin_moment_mu_B": 0, "atoms": [{"atom": "Ga144", "bonds_angstrom": {"N135": 1.883, "N126": 1.886, "N130": 1.888}, "bond_angles_degrees": [115.4, 118.8, 121.8], "iao_charge": 0.94, "iao_charge_in_the_clean_stack": 0.66}], "largest_move_of_a_host_atom_angstrom": {"within 5 Å": 0.38, "beyond": 0.18}, "included_correction_for_periodic_images_eV": 0.11}], "passivated_in_HSE06": [{"charge": "+1", "net_spin_moment_mu_B": 0, "atoms": [{"atom": "O286", "bonds_angstrom": {"N135": 1.499, "Ga144": 1.784}, "bond_angles_degrees": [102.4], "iao_charge": -0.5}, {"atom": "Ga144", "bonds_angstrom": {"O286": 1.784, "N126": 1.842, "N130": 1.852}, "bond_angles_degrees": [110.3, 117.9, 130.8], "iao_charge": 1.03, "iao_charge_in_the_clean_stack": 0.66}, {"atom": "N135", "bonds_angstrom": {"O286": 1.499, "Ga150": 1.921, "Ga136": 1.939, "Ga120": 2.034}, "bond_angles_degrees": [88.2, 95.0, 107.8, 115.5, 115.9, 133.0], "iao_charge": -0.52, "iao_charge_in_the_clean_stack": -0.85}], "new_bonds_angstrom": {"N135–O286": 1.5, "Ga144–O286": 1.78}, "broken_bonds_angstrom": {"N135–Ga144": 2.56}, "largest_move_of_a_host_atom_angstrom": {"within 5 Å": 0.47, "beyond": 0.16}, "localised_orbitals": [{"eV": 4.47, "spin": "both", "filling": 0.0, "share_on_the_near_atoms": 0.49, "largest_shares": {"Ga144": 0.15, "O286": 0.06, "N135": 0.05, "N126": 0.05}}], "included_correction_for_periodic_images_eV": 0.1}, {"charge": "0", "net_spin_moment_mu_B": 1, "atoms": [{"atom": "O286", "bonds_angstrom": {"Al199": 1.871, "Ga144": 1.873}, "bond_angles_degrees": [134.2], "iao_charge": -0.49}, {"atom": "Ga144", "bonds_angstrom": {"O286": 1.873, "N135": 1.929, "N126": 1.942, "N130": 1.953}, "bond_angles_degrees": [92.4, 100.9, 110.9, 113.8, 115.4, 121.2], "iao_charge": 0.93, "iao_charge_in_the_clean_stack": 0.66}], "new_bonds_angstrom": {"Ga144–O286": 1.87, "Al199–O286": 1.87}, "largest_move_of_a_host_atom_angstrom": {"within 5 Å": 0.31, "beyond": 0.05}, "hirshfeld_spins": {"O286": 0.7, "O272": 0.15}, "hyperfine_couplings_MHz": [{"atom": "O286", "isotope": "O-17", "isotropic": -59.4, "principal_values": [-298.0, 59.1, 60.7]}, {"atom": "Ga144", "isotope": "Ga-69", "isotropic": -100.8, "principal_values": [-107.7, -105.2, -89.6]}, {"atom": "O272", "isotope": "O-17", "isotropic": -45.7, "principal_values": [-103.7, -16.7, -16.6]}, {"atom": "O160", "isotope": "O-17", "isotropic": -5.2, "principal_values": [-24.9, 4.6, 4.8]}], "localised_orbitals": [{"eV": 1.99, "spin": "down", "filling": 0.0, "share_on_the_near_atoms": 0.95, "largest_shares": {"O286": 0.66, "O272": 0.15}}], "included_correction_for_periodic_images_eV": 0.0}, {"charge": "−1", "net_spin_moment_mu_B": 0, "atoms": [{"atom": "O286", "bonds_angstrom": {"Ga144": 1.831, "Al199": 1.857, "Al148": 2.031}, "bond_angles_degrees": [91.7, 94.3, 127.6], "iao_charge": -0.85}, {"atom": "Ga144", "bonds_angstrom": {"O286": 1.831, "N135": 1.96, "N130": 1.971, "N126": 1.98}, "bond_angles_degrees": [83.1, 95.1, 110.2, 111.0, 114.9, 140.2], "iao_charge": 0.94, "iao_charge_in_the_clean_stack": 0.66}], "new_bonds_angstrom": {"Ga144–O286": 1.83, "Al148–O286": 2.03, "Al199–O286": 1.86}, "largest_move_of_a_host_atom_angstrom": {"within 5 Å": 0.4, "beyond": 0.21}, "localised_orbitals": [{"eV": 0.15, "spin": "both", "filling": 1.0, "share_on_the_near_atoms": 0.65, "largest_shares": {"O286": 0.25, "N130": 0.24, "N100": 0.06}}], "included_correction_for_periodic_images_eV": 0.1, "near_atoms_angstrom": {"Ga144": [0.24, -0.25, -0.88], "O286": [1.25, 0.37, 0.51], "N126": [-1.62, -0.8, -1.28], "N130": [0.6, 1.54, -1.63], "Al199": [0.79, 1.66, 1.77], "O160": [-0.78, 2.29, 0.92], "N135": [1.51, -1.64, -1.41], "Al148": [2.24, 1.75, -0.61], "Ga145": [-0.74, 2.7, -0.91], "O272": [0.49, 0.24, 2.91], "Al147": [-2.08, -2.59, -0.82], "O163": [2.45, 2.3, 1.1], "Ga150": [1.05, -3.41, -0.83], "Ga111": [-1.62, -0.82, -3.29], "Al115": [0.61, 1.46, -3.45], "Al271": [-1.13, 0.07, 3.63], "N99": [0.15, -0.32, -3.96], "Ga120": [1.5, -1.62, -3.34], "O180": [-1.56, 1.89, 3.3]}}], "higher_forms_with_the_passivant": {"charge +1": {"r²SCAN": [{"eV_higher": 0.09, "net_spin_moment_mu_B": 0, "new_bonds_angstrom": {"N126–O286": 1.53, "Ga144–O286": 1.79}, "broken_bonds_angstrom": {"N126–Ga144": 2.55}}, {"eV_higher": 0.3, "net_spin_moment_mu_B": 0, "new_bonds_angstrom": {"N135–O286": 1.55, "Ga136–O286": 1.89, "Ga144–O286": 1.94}, "broken_bonds_angstrom": {"N135–Ga136": 2.63}}, {"eV_higher": 0.39, "net_spin_moment_mu_B": 0, "new_bonds_angstrom": {"Ga144–O286": 2.07, "Al199–O286": 1.85, "O272–O286": 1.48}, "broken_bonds_angstrom": {"Al173–O263": 2.61, "Al199–O272": 2.57}}, {"eV_higher": 0.74, "net_spin_moment_mu_B": 0, "new_bonds_angstrom": {"Ga144–O286": 1.8, "Al199–O286": 1.83}, "broken_bonds_angstrom": {"N7–Al202": 2.77}}]}, "charge 0": {"r²SCAN": [{"eV_higher": 2.46, "net_spin_moment_mu_B": 1, "new_bonds_angstrom": {"N135–O286": 1.52, "Ga144–O286": 1.83}, "broken_bonds_angstrom": {"N135–Ga144": 2.88}}]}, "charge −1": {"HSE06": [{"eV_higher": 0.15, "net_spin_moment_mu_B": 0, "new_bonds_angstrom": {"Ga144–O286": 1.76, "Al199–O286": 1.78}}], "r²SCAN": [{"eV_higher": 0.16, "net_spin_moment_mu_B": 0, "new_bonds_angstrom": {"Ga144–O286": 1.76, "Al199–O286": 1.78}}]}}, "charges_tried_and_not_held_with_the_passivant": {"r²SCAN": {"+2": "the charge or a change of bonds went elsewhere in the stack"}}, "run_times": ["r²SCAN relaxation in our DFT code, 5 runs (284 to 285 atoms): 55 to 374 s each on 16 vCPUs (AMD EPYC, Intel Xeon).", "search of the defect's forms with the learned potential PET-MAD, 3 runs (284 to 285 atoms): 172 to 696 s each on 16 vCPUs (AMD EPYC, Intel Xeon).", "r²SCAN single point with a search for lower states in our DFT code, 4 runs (284 to 285 atoms): 111 to 289 s each on 16 vCPUs (AMD EPYC, Intel Xeon).", "r²SCAN rough single points on the proposed forms in our DFT code, 7 runs (284 to 285 atoms): 26 to 354 s each on 16 vCPUs (AMD EPYC, AMD EPYC 9755, Intel Xeon, Intel Xeon 6975P-C).", "HSE06 relaxation in our DFT code (285 atoms): 322 s on 16 vCPUs (AMD EPYC).", "HSE06 single point with a search for lower states in our DFT code, 4 runs (284 to 285 atoms): 36 to 44 s each on one H200.", "HSE06 relaxation in our DFT code, 3 runs (284 atoms): 21 to 24 s each on one H200.", "HISS single point with a search for lower states in our DFT code, 4 runs (284 to 285 atoms): 59 to 118 s each on one H200.", "TASK single point with a search for lower states in our DFT code, 4 runs (284 to 285 atoms): 131 to 244 s each on 16 vCPUs (AMD EPYC, Intel Xeon).", "r²SCAN relaxation in our DFT code, 25 runs (285 atoms): 11 to 25 s each on one H100.", "relaxations with a learned potential, and not DFT, 6 runs (285 atoms): 11 to 21 s each on one shared H100.", "r²SCAN single point with a search for lower states in our DFT code, 3 runs (285 atoms): 12 to 14 s each on one H100.", "HSE06 relaxation in our DFT code, 5 runs (285 atoms): 17 to 25 s each on one H100.", "HSE06 single point with a search for lower states in our DFT code, 3 runs (285 atoms): 36 to 44 s each on one H100.", "HISS single point with a search for lower states in our DFT code, 3 runs (285 atoms): 51 to 60 s each on one H100.", "TASK single point with a search for lower states in our DFT code, 3 runs (285 atoms): 13 to 16 s each on one H100."]}